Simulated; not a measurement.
{"formula": "Y5Rh2Ag", "space_group": "I4/mcm", "property": "relaxed structure and formation energy", "method": {"name": "r²SCAN", "program": "dft", "known_error": "On alloys and other crystals with few anions or none in our tests, it missed measured formation enthalpies by 0.05 eV per atom and volumes by 1.5% on average. Its competing phases and elements may have used any of our builds. Put on one zero, their energies agreed within 0.13 meV per atom in nine of ten, but about one magnetic run in fifty ended in another state."}, "notes": ["A learned potential took the relaxation's first steps, and DFT finished it. No distortion of lower symmetry was looked for, except any that an order of spins or orbitals brings, so the crystal may be unstable against one.", "The hull is built from a list of measured and predicted phases of these elements, in the same method. Most of those were relaxed by a learned potential and then loosely by DFT, which in a few left the potential's cell as it was.", "In our tests the cohesive energies of 22 transition metals missed by 0.4 eV per atom on average, and a compound carries its elements' errors in proportion.", "The states at the Fermi level are averaged over about 0.1 eV.", "A label such as Y1 counts that element's sites, in the structure's order.", "The formation energy is relative to hcp Y (ferromagnetic in r²SCAN, unlike the real metal; the moments lower that metal by about 40 meV per Y atom), fcc Rh and fcc Ag.", "Our list of phases has no other structure of this formula, so none was compared."], "values": {"formation_energy_eV_per_atom": -0.575, "energy_above_hull_meV_per_atom": 5, "cohesive_energy_eV_per_atom": 4.87, "band_gap_eV": 0.0, "states_at_fermi_level_per_eV_per_atom": 0.65, "unenhanced_sommerfeld_coefficient_mJ_per_K2_per_mol_of_atoms": 1.52, "density_g_per_cm3": 6.33, "volume_Å3_per_atom": 24.85, "magnetic_order": "none", "dimensions_of_bonding": 3, "is_polar": false, "nearest_neighbours_Å": {"Y–Rh": 2.85, "Y–Ag": 3.26}, "neighbours": {"Y1": "4 Rh at 2.97 Å, 2 Ag at 3.38 Å and 8 Y at 3.42 Å", "Y2": "3 Rh (1 at 2.85 and 2 at 2.96 Å), 2 Ag at 3.26 Å and 5 Y at 3.42 to 3.71 Å", "Rh": "8 Y (2 at 2.85, 4 at 2.96 and 2 at 2.97 Å) and 1 Rh at 3.01 Å", "Ag": "10 Y (8 at 3.26 and 2 at 3.38 Å)"}, "lowest_mixture_of_other_formulas": [{"formula": "Y5Rh3", "space_group": "P4/ncc", "share_of_atoms": 0.4, "formation_energy_eV_per_atom": -0.737, "structure_is_by_analogy": true}, {"formula": "Y5Rh2", "space_group": "C2/c", "share_of_atoms": 0.35, "formation_energy_eV_per_atom": -0.586, "structure_is_by_analogy": true}, {"formula": "YAg", "space_group": "Pm-3m", "share_of_atoms": 0.25, "formation_energy_eV_per_atom": -0.323, "structure_is_from": "the Materials Project"}], "energy_above_that_mixture_meV_per_atom": 5}, "structure": {"cell": {"a": 7.666, "c": 13.531}, "sites": [["Y", "4c", 0, 0, 0], ["Y", "16l", 0.161, 0.661, 0.137], ["Rh", "8h", 0.3611, 0.8611, 0], ["Ag", "4a", 0, 0, 0.25]], "relaxed_in": "r²SCAN", "before_relaxation": {"source": "a calculated one from the Alexandria database", "space_group": "I4/mcm", "cell": {"a": 7.711, "c": 13.508}, "sites": [["Y", "4c", 0, 0, 0], ["Y", "16l", 0.1606, 0.6606, 0.1374], ["Rh", "8h", 0.3608, 0.8608, 0], ["Ag", "4a", 0, 0, 0.25]]}}, "notes_on_the_results": {"notes": ["The relaxed crystal is itself among the listed phases, one from Alexandria.", "Weak moments appear on a coarse mesh of k-points, but the finest leaves only a net 0.30 μB in its cell of 16 atoms, which counts as a trace."]}, "run_times": {"relaxation_and_ground_state": ["The learned potential PET-MAD, first guess at the structure, which DFT may not use (16 atoms): 12 s on 4 vCPUs (AMD EPYC).", "r²SCAN single point, 2 runs (16 atoms): 15 s (5×5×5 k-mesh, light settings) and 26 s (3×3×3 k-mesh, spin-polarised) on 4 vCPUs (AMD EPYC).", "r²SCAN single point, 8 runs (16 atoms, spin-polarised): from 16 s (5×5×5 k-mesh, light settings) to 45 s (245 k-points) on 16 vCPUs, summing to 2.9 min.", "r²SCAN relaxation, 2 runs (16 atoms, 5×5×5 k-mesh, spin-polarised, 6 steps): 49 to 57 s each on 16 vCPUs (AMD EPYC).", "r²SCAN single point with band energies (16 atoms, 5×5×5 k-mesh, bands at 70 k-points): 16 s on 16 vCPUs (AMD EPYC).", "Together these used 83 vCPU-minutes."]}}